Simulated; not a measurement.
{"formula": "MgZnNiF6", "space_group": "P-31c", "property": "orbital make-up of the electronic states", "method": {"name": "r²SCAN+U (U = 2.4 eV on Ni), with Löwdin's projections of the states", "program": "our DFT code", "known_error": "In our tests on eleven compounds of Cr to Ni, VASP's U, which acts on other orbitals than our DFT code's, gave the d states 1 to 9 points more of the valence edge, in one made the lowest empty state another band's, and moved the d states' centre up by up to 0.4 eV and the anion's p down by up to 0.6 in the five where those were compared, while another choice of orbitals often changes a share by 10 to 60% of itself."}, "notes": ["Our DFT code projects the states on free atoms' orbitals, made orthogonal by Löwdin's method, and our own script averages over energy, so counts and shares are approximate.", "A shell's centre is the mean energy of the middle 80% of its filled states, over all its element's atoms, and its marks are the means around their 10% and 90% points. Its count includes its share of the bonds, so a formally empty shell has one too.", "What a shell has below the lowest energy that is counted, as in the 2s bands of N, O and F, is left out, so its count can be short.", "In our tests against measurement (in arXiv:1505.05245 and arXiv:2007.11150), r²SCAN put the d states of Zn and Cd 1.6 to 3.2 eV too high.", "Energies are from the valence-band top, and states are counted down to −12 eV, or −17 for Zn 3d. A shell may have gaps between its marks, so its centre is a mean and needn't be a level. Weight in a distant band can pull a mark far out, and the centre too.", "The U lowers the filled states of the shell that it acts on and raises the empty ones, so these figures depend on its size.", "The shares of the highest filled and the lowest empty state are means over any states that are degenerate with them. Those within 0.3 eV can differ, since a flatter band nearby can outweigh that state.", "The rest of the states lies in shells that aren't named, such as most elements' outer s, or in no orbital, as between the atoms. Most metals' empty p shells aren't projected on, so their neighbours' counts and shares take in part of that weight.", "The remaining notes are on the crystal's structure and ground state.", "In our tests on five chlorides and bromides, the gap in r²SCAN with a U was up to 1.5 eV too narrow. We have tested no fluoride, whose gap may be several eV too narrow.", "r²SCAN+U can choose the wrong magnetic order, or give one to a crystal that really has none."], "structure": {"cell": {"a": 5.09, "c": 8.765}, "sites": [["Mg", "2c", "1/3", "2/3", 0.25], ["Zn", "2d", "2/3", "1/3", 0.25], ["Ni", "2b", 0, 0, 0], ["F", "12i", 0.0068, 0.3361, 0.1286]], "relaxed_in": "r²SCAN+U (U = 2.4 eV on Ni)", "starting_structure": "a calculated one from the Alexandria database"}, "values": {"filled_shells": {"Zn 3d": {"electrons_per_atom": 10.0, "centre_eV": -3.04, "lower_mark_eV": -4.7, "upper_mark_eV": -0.9}, "Ni 3d": {"electrons_per_atom": 8.1, "centre_eV": -1.45, "lower_mark_eV": -4.4, "upper_mark_eV": -0.1}, "F 2p": {"electrons_per_atom": 5.8, "centre_eV": -2.8, "lower_mark_eV": -4.8, "upper_mark_eV": -0.9}}, "shares_within_0.3_eV_of_the_valence_band_top_percent": {"Ni 3d": 58, "F 2p": 33, "Zn 3d": 8, "the rest": 1}, "shares_within_0.3_eV_of_the_conduction_band_bottom_percent": {"Ni 3d": 89, "F 2p": 7, "the rest": 4}, "shares_of_the_highest_filled_state_percent": {"Ni 3d": 44, "F 2p": 41, "Zn 3d": 15, "the rest": 1}, "shares_of_the_lowest_empty_state_percent": {"Ni 3d": 88, "F 2p": 6, "the rest": 6}}, "ground_state": {"method": "r²SCAN+U", "program": "our DFT code", "energy_above_hull_meV_per_atom": 41, "magnetic_order": "antiferromagnetic"}, "run_times": {"this_property": ["Our DFT code, r²SCAN+U single point with density of states (18 atoms, 108 k-points, 1,183-point k-mesh for the density of states, spin-polarised): 40 s on 16 vCPUs (AMD EPYC)."]}}